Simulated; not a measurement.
{"formula": "MgV2O4", "space_group": "P-1", "property": "Bader charges", "method": {"name": "r²SCAN+U (U = 1 eV on V), with Bader's analysis of the density", "program": "our DFT code", "known_error": "In our tests on over 100 crystals, our DFT code's and VASP's mean charges of an element differed by 0.01 e in the median, and by about 0.3 e at most, in perchlorates, where our DFT code's match a calculation with all the electrons."}, "notes": ["Sites are numbered by element in the order of the structure's list, and are given only where an element's atoms differ by 0.05 e or more.", "A Bader charge is not an oxidation state: in a salt it's usually smaller, and in an alloy it also counts how the atoms share the space.", "Our own script averages the atoms' charges, and gives any maximum of the density on a bond between two like atoms of a non-metal or metalloid to those atoms.", "The remaining notes are on the crystal's structure and ground state.", "In our tests on oxides, the gap in r²SCAN with a U missed measured ones by 0.5 eV on average, and was about as often too wide as too narrow.", "r²SCAN+U can choose the wrong magnetic order, or give one to a crystal that really has none.", "With a U, an order of the d orbitals can distort a crystal far more than it really does."], "structure": {"cell": {"a": 2.959, "b": 5.135, "c": 5.189, "alpha": 103.39, "beta": 105.72, "gamma": 90.68}, "sites": [["Mg", "1a", 0, 0, 0], ["V", "2i", 0.2359, 0.7339, 0.4615], ["O", "2i", 0.142, 0.3515, 0.2966], ["O", "2i", 0.3748, 0.1062, 0.7409]], "relaxed_in": "r²SCAN+U (U = 1 eV on V)", "starting_structure": "a calculated one from the Materials Project"}, "values": {"mean_charges_e": {"Mg": 1.76, "V": 1.91, "O": -1.39}, "charges_of_unlike_sites_e": {"O1": -1.34, "O2": -1.45}, "mean_basin_volumes_Å3": {"Mg": 4.6, "V": 8.0, "O": 13.3}}, "ground_state": {"method": "r²SCAN+U", "program": "our DFT code", "energy_above_hull_meV_per_atom": 57, "magnetic_order": "antiferromagnetic"}, "notes_on_the_results": {"notes": ["The remaining notes are on the crystal's structure and ground state.", "The crystal's relaxation began in space group C2/m with 7 atoms in the primitive cell, and didn't keep that symmetry.", "The crystal lies 57 meV per atom above another structure of this formula, one from the Materials Project in space group I4_1/a."]}, "run_times": {"this_property": ["Our DFT code, r²SCAN+U single point with Bader charges (14 atoms, 288 k-points, spin-polarised): 37 s on 16 vCPUs (AMD EPYC)."]}}